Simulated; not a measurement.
{"formula": "Ca2Co2P2N", "space_group": "C2/m", "property": "magnetocrystalline anisotropy and orbital moments", "method": {"name": "r²SCAN with spin–orbit coupling, in the projected form, by second variation, summed by tetrahedra", "program": "dft", "known_error": "On 20 ferromagnetic metals in our tests, given their measured structures and orders, it had the measured easy direction for 16 and the anisotropy constant within a factor of two for 10, but another order can reverse its sign. r²SCAN has no unique form for spins that can tilt. On 60 random magnets with small cells, in the DFT code but with smearing, older PAW data and coarser k-meshes, the spin–orbit part in its multicollinear form, which we trust less, differed from the projected form's by a median of 21%, and had the other sign for 6. In the projected form, second variation came within 10% of self-consistent runs for 56 of the 58 of those that had both."}, "notes": ["The anisotropy is for 0 K, and includes the dipolar energy. We haven't tested the orbital moments against measurements.", "The remaining notes are on the crystal's structure and ground state.", "r²SCAN can give a metal moments that are too large, or that the real one lacks, and can choose the wrong order.", "r²SCAN puts the magnetic metals Cr, Fe and Co too low in energy beside many of their compounds, so this crystal's energy above the hull may be too high."], "values": {"anisotropy_constant_MJ_per_m3": 0.33, "anisotropy_energy_meV_per_magnetic_atom": 0.11, "easy_axis": "[0.54 0 1]", "hard_axis": "b", "direction_is_clear_of_the_k_point_error": true, "spin_magnetisation_T": 0.18, "orbital_moments_μB": {"spins along [0.54 0 1]": {"Co": 0.022}, "spins along [−0.95 0 1]": {"Co": 0.021}}}, "structure": {"cell": {"a": 10.735, "b": 3.685, "c": 6.58, "beta": 124.45}, "sites": [["Ca", "4i", 0.4431, 0, 0.702], ["Co", "4i", 0.1884, 0, 0.0727], ["P", "4i", 0.186, 0, 0.7353], ["N", "2a", 0, 0, 0]], "relaxed_in": "r²SCAN", "starting_structure": "a calculated one from the Alexandria database"}, "ground_state": {"method": "r²SCAN", "program": "dft", "energy_above_hull_meV_per_atom": 163, "magnetic_order": "ferromagnetic"}, "notes_on_the_results": {"notes": ["Spin–orbit coupling is added to the collinear state by second variation. In r²SCAN the spin moments within atomic spheres are Co 0.70, N 0.16 μB.", "The easiest direction is [0.54 0 1]. Spins along [−0.95 0 1] cost 0.111 meV per magnetic atom more, and along b, the hardest, 0.121. The barrier between the first two is K = 0.330 MJ/m³, to within about 0.041 from the k-points and how they are summed.", "In meV per magnetic atom, the energy along [−0.95 0 1] less that along [0.54 0 1] is made of +0.104 from spin–orbit coupling in second variation with smearing, +0.010 from removing the smearing and −0.004 from the dipolar fields between the atoms (without a sample's shape). Half the change in each element's spin–orbit energy is Ca +0.001, Co +0.106, P −0.006, N −0.001. That splits what two elements cause together equally between them, and would add up to the first part if second order were exact.", "Orbital moments are means over a site's atoms, projected on orthogonalised (Löwdin) atomic orbitals, in second variation, and positive where parallel to the atom's spin.", "The anisotropy field 2|K|/M would be 4.5 T and the hardness 3.51, but no field, magnetic hardness or energy product is given as a value where μ₀M is under 0.2 T.", "The dipolar part is summed over the spin density of the run without spin–orbit coupling. It leaves out each atom's field on itself, taking an atom to be all the points that lie nearest to it.", "In its projected form, r²SCAN sees the spin density only along the direction that is being tested, so a tilt of the spins away from that direction has no exchange field.", "The finest k-mesh has 2,880 points. The directions' energies are summed on it by tetrahedra, which have no smearing but converge more slowly with the k-mesh. The density, the spin and orbital moments and the elements' shares have a Gaussian smearing of 0.1 eV. The PAW data and the cutoff, of 561 eV, are the defaults of the DFT code."]}, "run_times": {"this_property": ["r²SCAN single point (7 atoms, 360 k-points, spin-polarised): 27 s on 4 vCPUs (Intel Xeon).", "NumPy and SciPy, dipolar sum over the spin density: 3 s on 4 vCPUs (Intel Xeon).", "r²SCAN single point with force-theorem magnetic anisotropy, continued from the converged state (7 atoms, 360 k-points, 2,880-point k-mesh for the non-self-consistent bands, spin-polarised): 4.8 min on 4 vCPUs (Intel Xeon).", "Together these used 21 vCPU-minutes."]}}